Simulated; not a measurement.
{"formula": "Rb2TeBr4F2", "space_group": "C2/m", "property": "relaxed structure and formation energy", "method": {"name": "r²SCAN+rVV10", "program": "dft"}, "notes": ["The values with spin–orbit coupling rest on a further run, with no atom moved. All the others leave it out.", "The hull is built from a list of measured and predicted phases of these elements, in the same method. Most of those were relaxed by a learned potential and then loosely by DFT, which in a few left the potential's cell as it was.", "The formation energy is relative to bcc Rb, trigonal Te, solid Br₂ and F₂ molecules.", "Our list of phases has no other structure of this formula, so none was compared.", "The gap of a halide in r²SCAN+rVV10 is typically 25 to 35% too narrow, by our tests.", "With spin–orbit coupling a gap in r²SCAN+rVV10 is usually too narrow, so it needn't be nearer the real one than the gap without."], "structure": {"cell": {"a": 11.783, "b": 7.631, "c": 5.945, "beta": 103.31}, "sites": [["Rb", "4i", 0.3266, 0, 0.6729], ["Te", "2a", 0, 0, 0], ["Br", "8j", 0.1009, 0.2586, 0.7969], ["F", "4i", 0.143, 0, 0.2732]], "relaxed_in": "r²SCAN+rVV10", "before_relaxation": {"source": "a calculated one from the Alexandria database", "space_group": "C2/m", "cell": {"a": 12.233, "b": 7.921, "c": 6.664, "beta": 111.29}, "sites": [["Rb", "4i", 0.3048, 0, 0.7053], ["Te", "2a", 0, 0, 0], ["Br", "8j", 0.082, 0.2511, 0.8078], ["F", "4i", 0.1568, 0, 0.2659]]}}, "values": {"formation_energy_eV_per_atom": -1.631, "energy_above_hull_meV_per_atom": 72, "cohesive_energy_eV_per_atom": 2.95, "band_gap_eV": 2.45, "gap_is_direct": false, "least_direct_gap_eV": 2.74, "density_g_per_cm3": 4.19, "volume_Å3_per_atom": 28.9, "magnetic_order": "none", "formation_energy_with_spin_orbit_eV_per_atom": -1.623, "band_gap_with_spin_orbit_eV": 2.32, "least_direct_gap_with_spin_orbit_eV": 2.61, "dimensions_of_bonding": 3, "is_polar": false, "nearest_neighbours_Å": {"Te–F": 2.05, "Te–Br": 2.73, "Rb–F": 2.82}, "neighbours": {"Rb": "1 F at 2.82 Å and 8 Br at 3.52 to 3.65 Å", "Te": "2 F at 2.05 Å (180° apart) and 4 Br at 2.73 Å [TeF₂Br₄ octahedron]", "Br": "1 Te at 2.73 Å and 4 Rb at 3.52 to 3.65 Å", "F": "1 Te at 2.05 Å and 1 Rb at 2.82 Å"}, "lowest_mixture_of_other_formulas": [{"formula": "Rb2TeBr6", "space_group": "I4/m", "share_of_atoms": 0.6, "formation_energy_eV_per_atom": -1.188, "structure_is_from": "the Materials Project"}, {"formula": "RbTeF5", "space_group": "Pnma", "share_of_atoms": 0.311, "formation_energy_eV_per_atom": -2.615, "structure_is_from": "the Materials Project"}, {"formula": "RbBr", "space_group": "Pm-3m", "share_of_atoms": 0.089, "formation_energy_eV_per_atom": -1.985, "structure_is_from": "the Materials Project"}], "energy_above_that_mixture_meV_per_atom": 72}, "notes_on_the_results": {"notes": ["DFT reaches this structure both by itself and after a learned potential has taken the relaxation's first steps. No distortion of lower symmetry was looked for, except any that an order of spins or orbitals brings, so the crystal may be unstable against one.", "The RbBr in the mixture lies 3 meV per atom below its usual form, which is in space group Fm-3m (COD 9009737).", "No moments survive from a start with parallel spins.", "The band gap is indirect, from a point near k = (0.04, 0.52, −0.48) to the zone-boundary point k = (0, 0, 0.5). The least direct gap lies at the zone-boundary point k = (0.5, 0.5, −0.5). Here k is in the reciprocal axes of the conventional cell."], "on_the_method": {"known_error": "On compounds with a large volume per atom in our tests, it missed measured formation enthalpies by 0.06 eV per atom and volumes by 1.7% on average. Its competing phases and elements may have used any of our builds. Put on one zero, their energies agreed within 0.13 meV per atom in nine of ten, but about one magnetic run in fifty ended in another state."}}, "run_times": {"relaxation_and_ground_state": ["The learned potential PET-MAD, first guess at the structure, which DFT may not use (9 atoms): 12 s on 4 vCPUs (AMD EPYC).", "r²SCAN+rVV10 single point, 3 runs (9 atoms): from 6 s (30 k-points) to 13 s (30 k-points, spin-polarised) on 4 vCPUs (Intel Xeon), summing to 32 s.", "r²SCAN+rVV10 single point (9 atoms, 180 k-points): 9 s on 16 vCPUs (Intel Xeon).", "r²SCAN+rVV10 relaxation (9 atoms, 36 k-points, 6 steps): 13 s on 16 vCPUs (Intel Xeon).", "r²SCAN+rVV10 relaxation, 2 runs (9 atoms): 9 s (24 k-points, 6 steps) and 14 s (30 k-points, 2 steps) on 4 vCPUs (Intel Xeon).", "r²SCAN+rVV10 single point with band energies (9 atoms, 36 k-points, bands at 84 k-points): 15 s on 16 vCPUs (Intel Xeon).", "r²SCAN+rVV10 single point with band energies, 2 runs (9 atoms, 36 k-points): 15 s (bands at 30 k-points) and 23 s (bands at 48 k-points) on 4 vCPUs (Intel Xeon).", "r²SCAN+rVV10+SOC single point with band energies, 2 runs (9 atoms, 30 k-points): 6 s (bands at 11 k-points) and 9 s (with a search for the band edges over many further k-points) on 16 vCPUs (Intel Xeon).", "Together these used 21 vCPU-minutes."]}}